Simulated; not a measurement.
{"formula": "NbPt3", "space_group": "P2_1/m", "property": "core-level shift in X-ray photoemission", "of": {"line": "Nb 3d", "reference": "niobium, in space group 229"}, "method": {"name": "r²SCAN without spin–orbit coupling, with a core electron lifted to the Fermi level on one atom in a supercell of 64 atoms, and the valence electrons relaxed (ΔSCF). Our own script subtracts the reference crystal's result", "program": "VASP 6.6.1", "known_error": "In our tests on 43 lines of metals it missed the measured shifts by 0.3 eV on average, and Pd's and Pt's in intermetallics were about 0.6 too high."}, "notes": ["The sites of Nb are numbered as the structure lists them, and a value without a site is the mean over its atoms.", "A positive shift is a higher binding energy than the reference's. The initial-state part is from the level's depth in the ground state, and the screening part is positive where the hole is screened less well than in the reference. Satellites, vibrations and surfaces are left out.", "The level's depth is from the crystal's own cell, and the screening part from two runs of the supercell with the same settings, with the hole and without. There the hole's atom is a species of its own, and the others may have softer PAW files.", "The reference was calculated at its measured structure."], "values": {"binding_energy_from_the_fermi_level_eV": 204.26, "binding_energy_shift_eV": 1.96, "initial_state_part_eV": 2.05, "screening_part_eV": -0.09, "binding_energy_from_the_fermi_level_by_site_eV": {"Nb1": 204.23, "Nb2": 204.29}, "binding_energy_shift_by_site_eV": {"Nb1": 1.93, "Nb2": 1.99}, "initial_state_part_by_site_eV": {"Nb1": 2.01, "Nb2": 2.09}, "screening_part_by_site_eV": {"Nb1": -0.08, "Nb2": -0.1}, "counted_from": "the Fermi level", "reference_counted_from": "the Fermi level"}, "structure": {"cell": {"a": 4.897, "b": 5.568, "c": 9.343, "beta": 100.69}, "sites": [["Nb", "2e", 0.1199, 0.25, 0.3779], ["Nb", "2e", 0.287, 0.25, 0.8725], ["Pt", "2e", 0.7076, 0.25, 0.1283], ["Pt", "2e", 0.8919, 0.25, 0.6246], ["Pt", "4f", 0.2085, 0.0015, 0.1226], ["Pt", "4f", 0.381, 0.501, 0.6259]], "relaxed_in": "r²SCAN", "starting_structure": "a calculated one from the Materials Project"}, "ground_state": {"method": "r²SCAN", "program": "our DFT code", "energy_above_hull_meV_per_atom": 0, "magnetic_order": "none"}, "run_times": {"this_property": ["VASP, r²SCAN ground state with its core levels, 2 runs: 19 s (1 atom, 23×23×23 k-mesh) and 9.9 min (16 atoms, 405 k-points) on 16 vCPUs.", "VASP, r²SCAN ΔSCF core-level binding energy from a ground state and a core-hole run, 3 runs: from 7.2 min (27 atoms, 4×4×4 k-mesh) to 34 min (64 atoms, 3×3×3 k-mesh) on 16 vCPUs, summing to 69 min.", "Together these used 21 vCPU-hours.", "Its runs, timed or not, include those on its reference."]}}